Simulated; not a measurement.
{"formula": "Mg14ZrV", "space_group": "Amm2", "property": "relaxed structure and formation energy", "method": {"name": "r²SCAN", "program": "dft", "known_error": "On magnetic metals in our tests, it missed measured formation enthalpies by 0.08 eV per atom and volumes by 2% on average. Its competing phases and elements may have used any of our builds. Put on one zero, their energies agreed within 0.13 meV per atom in nine of ten, but about one magnetic run in fifty ended in another state."}, "notes": ["A learned potential took the relaxation's first steps, and DFT finished it. No distortion of lower symmetry was looked for, except any that an order of spins or orbitals brings, so the crystal may be unstable against one.", "The hull is built from a list of measured and predicted phases of these elements, in the same method. Most of those were relaxed by a learned potential and then loosely by DFT, which in a few left the potential's cell as it was.", "In our tests the cohesive energies of 22 transition metals missed by 0.4 eV per atom on average, and a compound carries its elements' errors in proportion.", "The states at the Fermi level are averaged over about 0.1 eV.", "A label such as Mg1 counts that element's sites, in the structure's order.", "The formation energy is relative to hcp Mg, ω-Zr (lower in r²SCAN than its usual form) and bcc V.", "The relaxed crystal is itself among the listed phases, one from the Materials Project.", "r²SCAN can give a metal moments that are too large, or that the real one lacks, and can choose the wrong order."], "caution": "Some of these results are doubtful; see the notes after them.", "structure": {"cell": {"a": 10.166, "b": 6.226, "c": 11.131}, "sites": [["Mg", "2a", 0, 0, 0], ["Mg", "2a", 0, 0, 0.4992], ["Mg", "4c", 0.2487, 0, 0.6611], ["Mg", "4c", 0.2621, 0, 0.1574], ["Mg", "4d", 0, 0.248, 0.2493], ["Mg", "4e", 0.5, 0.2446, 0.7547], ["Mg", "8f", 0.2547, 0.2497, 0.9147], ["Zr", "2b", 0.5, 0, 0.5051], ["V", "2b", 0.5, 0, 0.9993]], "relaxed_in": "r²SCAN", "before_relaxation": {"source": "a calculated one from the Alexandria database", "space_group": "Amm2", "cell": {"a": 10.238, "b": 6.262, "c": 11.089}, "sites": [["Mg", "2a", 0, 0, 0], ["Mg", "2a", 0, 0, 0.4985], ["Mg", "4c", 0.2503, 0, 0.6621], ["Mg", "4c", 0.2626, 0, 0.1597], ["Mg", "4d", 0, 0.2482, 0.2493], ["Mg", "4e", 0.5, 0.2446, 0.7532], ["Mg", "8f", 0.2562, 0.2493, 0.9166], ["Zr", "2b", 0.5, 0, 0.5024], ["V", "2b", 0.5, 0, 0.9992]]}}, "values": {"formation_energy_eV_per_atom": 0.056, "energy_above_hull_meV_per_atom": 59, "cohesive_energy_eV_per_atom": 2.09, "band_gap_eV": 0.0, "states_at_fermi_level_per_eV_per_atom": 0.42, "unenhanced_sommerfeld_coefficient_mJ_per_K2_per_mol_of_atoms": 1.0, "density_g_per_cm3": 2.27, "volume_Å3_per_atom": 22.02, "magnetic_order": "antiferromagnetic", "kind_of_order_is_decided_in_this_method": true, "net_moment_μB_per_formula_unit": 0.0, "dimensions_of_bonding": 3, "is_polar": true, "nearest_neighbours_Å": {"Mg–V": 2.99, "Mg–Mg": 3.05, "Mg–Zr": 3.09}, "neighbours": {"Mg1, Mg2 and Mg5": "12 Mg at 3.09 to 3.24 Å [anticuboctahedron]", "Mg3": "1 Zr at 3.09 Å and 11 Mg at 3.10 to 3.22 Å [anticuboctahedron]", "Mg4": "1 V at 2.99 Å and 11 Mg at 3.09 to 3.26 Å [anticuboctahedron]", "Mg6": "8 Mg at 3.05 to 3.18 Å, 2 V at 3.12 and 3.26 Å and 2 Zr at 3.17 and 3.21 Å [anticuboctahedron]", "Mg7": "10 Mg at 3.06 to 3.26 Å, 1 V at 3.09 Å and 1 Zr at 3.11 Å [anticuboctahedron]", "Zr": "10 Mg at 3.09 to 3.21 Å and 2 V at 3.11 Å [anticuboctahedron]", "V": "10 Mg at 2.99 to 3.26 Å and 2 Zr at 3.11 Å [anticuboctahedron]"}, "lowest_mixture_of_other_formulas": [{"formula": "Mg", "share_of_atoms": 0.812}, {"formula": "MgZr", "space_group": "P4/nmm", "share_of_atoms": 0.125, "formation_energy_eV_per_atom": -0.023, "structure_is_from": "OQMD"}, {"formula": "V", "share_of_atoms": 0.062}], "energy_above_that_mixture_meV_per_atom": 59}, "notes_on_the_results": {"notes": ["Learned potentials relaxed some other structures of this formula and put them higher, and DFT didn't calculate them, so one may still be lower. The nearest is in space group P-6m2, and is estimated to lie about 20 meV per atom higher."]}, "run_times": {"relaxation_and_ground_state": ["The learned potential PET-OMat, first guess at the structure, which DFT may not use (16 atoms): 13 s on 4 vCPUs (Intel Xeon).", "r²SCAN single point, 2 runs (16 atoms): 19 s (32 k-points, spin-polarised) and 33 s (108 k-points, light settings) on 4 vCPUs (Intel Xeon).", "r²SCAN single point, 10 runs (spin-polarised): from 10 s (16 atoms, 108 k-points, light settings) to 99 s (32 atoms, 324 k-points) on 16 vCPUs, summing to 5.6 min.", "r²SCAN relaxation, 3 runs (spin-polarised): from 34 s (16 atoms, 120 k-points, 5 steps) to 65 s (16 atoms, 648 k-points, 4 steps) on 16 vCPUs (AMD EPYC), summing to 2.5 min.", "r²SCAN single point with band energies (32 atoms, 324 k-points, bands at 73 k-points, spin-polarised): 2.3 min on 16 vCPUs (AMD EPYC).", "Together these used 2.8 vCPU-hours."]}}